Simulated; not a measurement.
{"material": "Nb(110) on ZrSi(210) (FeB structure)", "family": "metal films on ceramics with which they would react", "design": {"metal": "Nb(110)", "substrate": "ZrSi(210)"}, "interface": "Nb(110) on ZrSi(210) (FeB structure)", "metal_structure": "bcc", "model": "A clean film on a clean face, at 0 K. It is strained to a common cell with at least six of its atoms to a layer, and never to a smaller one or a multiple of that, even where the two lattices match, so it usually meets the face at many different sites. The work of adhesion is the work to part them, or twice the metal's surface energy if that is less. The contact angle follows from it by the Young–Dupré equation.", "method": "r²SCAN+rVV10 with PAW at 450 eV, in the DFT code. The learned potential PET-MAD searched for the face's reconstruction and the film's placing, and DFT relaxed the lowest that it found, with the ceramic's lower half held and the film's outer layers rigid. There is no dipole correction. Each material's crystal and surface energy, and an insulator's band edges, were calculated once beforehand, and aren't among this design's timed runs.", "check_against_measurements": {"summary": "This method failed its check. On 45 pairs that would react, changes in the work of adhesion were 1.3 J/m² from those of liquid drops, mostly read at second hand, where 0.45 was allowed and predicting none gives 0.94. Under half of the large changes had the right sign. The drops' works were divided by 0.78, for temperature. A real drop lies on the products of its reaction, while this film lies on the unreacted crystal. The angle was not scored, and the height and any barrier are unchecked.", "properties": {}}, "known_limit": "The work to part is the strained film's, while the metal's surface energy is the unstrained one. The contact angle, the cap on the work of adhesion and any interface energy therefore mix the two, and may be biased where the strain changes the film's area by over 5%, as it does in this cell. The size of that bias wasn't calculated.", "work_of_adhesion_J_per_m2": 3.56, "work_to_part_J_per_m2": 3.56, "work_to_part_before_sides_relax_J_per_m2": 4.12, "work_to_part_by_PET_MAD_J_per_m2": 3.19, "given_back_as_sides_relax_J_per_m2": {"film": 0.4, "ceramic": 0.17}, "contact_angle_degrees": 64, "metal_surface_energy_J_per_m2": 2.48, "ceramic_surface_energy_mean_of_both_faces_J_per_m2": 1.79, "first_layer_above_highest_ceramic_atom_angstrom": 1.97, "first_layer_to_nearest_ceramic_atom": {"Nb–Si": {"least_angstrom": 2.55, "mean_angstrom": 2.73, "film_atoms": 15, "film_atoms_near_the_least": 14, "near_means_within_angstrom": 0.35}, "Nb–Zr": {"least_angstrom": 2.75, "mean_angstrom": 3.05, "film_atoms": 15, "film_atoms_near_the_least": 9, "near_means_within_angstrom": 0.35}}, "in_the_top_angstrom_of_a_cell_of_the_bare_face": "4 Si and 4 Zr", "area_angstrom2": 109.4, "film_principal_strains": [-0.0021, -0.0484], "angle_as_laid_between_film_shortest_in_plane_bond_and_face_shortest_repeat_degrees": 29.0, "k_mesh": [5, 2, 1], "crystals": ["ZrSi is indexed in Pnma, with a = 6.993 Å, b = 3.785 Å, c = 5.306 Å, as DFT relaxed it. It started from the Materials Project's entry mp-893, which PET-MAD relaxed first."], "structure_relaxed_by_PET_MAD": {"cell_angstrom": [[0.0, 5.306, 0.0], [-20.613, 0.0, 0.0], [0.0, 0.0, 29.05]], "elements": ["Si", "Si", "Si", "Si", "Zr", "Zr", "Zr", "Zr", "Zr", "Zr", "Zr", "Zr", "Si", "Si", "Si", "Si", "Si", "Si", "Si", "Si", "Zr", "Zr", "Zr", "Zr", "Zr", "Zr", "Zr", "Zr", "Si", "Si", "Si", "Si", "Si", "Si", "Si", "Si", "Zr", "Zr", "Zr", "Zr", "Zr", "Zr", "Zr", "Zr", "Si", "Si", "Si", "Si", "Si", "Si", "Si", "Si", "Zr", "Zr", "Zr", "Zr", "Zr", "Zr", "Zr", "Zr", "Si", "Si", "Si", "Si", "Nb", "Nb", "Nb", "Nb", "Nb", "Nb", "Nb", "Nb", "Nb", "Nb", "Nb", "Nb", "Nb", "Nb", "Nb", "Nb", "Nb", "Nb", "Nb", "Nb", "Nb", "Nb", "Nb", "Nb", "Nb", "Nb", "Nb", "Nb", "Nb", "Nb", "Nb", "Nb", "Nb", "Nb", "Nb", "Nb", "Nb", "Nb", "Nb", "Nb", "Nb", "Nb", "Nb", "Nb", "Nb", "Nb", "Nb", "Nb", "Nb", "Nb", "Nb", "Nb", "Nb", "Nb", "Nb", "Nb", "Nb", "Nb", "Nb", "Nb"], "positions_angstrom": [[-3.272, 1.898, 5.5], [-13.578, 1.898, 5.5], [-8.425, 0.754, 5.5], [-18.731, 0.754, 5.5], [-0.593, 2.005, 5.85], [-10.899, 2.005, 5.85], [-5.746, 0.648, 5.85], [-16.052, 0.648, 5.85], [-2.663, 4.64, 6.326], [-12.97, 4.64, 6.326], [-7.816, 3.319, 6.326], [-18.122, 3.319, 6.326], [-5.083, 3.349, 6.205], [-15.389, 3.349, 6.205], [-10.236, 4.609, 6.206], [-20.542, 4.609, 6.206], [-6.059, 1.963, 8.141], [-16.365, 1.963, 8.141], [-0.906, 0.69, 8.142], [-11.212, 0.69, 8.142], [-3.336, 1.999, 8.307], [-13.642, 1.999, 8.307], [-8.488, 0.654, 8.307], [-18.795, 0.654, 8.307], [-5.422, 4.644, 8.825], [-15.728, 4.644, 8.825], [-0.268, 3.316, 8.825], [-10.575, 3.316, 8.825], [-7.848, 3.38, 8.988], [-18.154, 3.38, 8.988], [-2.694, 4.579, 8.988], [-13.001, 4.579, 8.988], [-8.76, 1.935, 10.743], [-19.075, 1.91, 10.698], [-3.604, 0.78, 10.728], [-13.929, 0.692, 10.732], [-6.032, 2.072, 10.883], [-16.363, 1.95, 10.867], [-0.896, 0.678, 10.881], [-11.199, 0.621, 10.865], [-8.101, 4.68, 11.476], [-18.408, 4.621, 11.403], [-2.932, 3.365, 11.475], [-13.26, 3.258, 11.447], [-0.21, 3.35, 11.525], [-10.527, 3.336, 11.535], [-5.362, 4.69, 11.55], [-15.682, 4.536, 11.529], [-6.3, 0.813, 13.308], [-16.614, 0.594, 13.29], [-1.135, 2.038, 13.375], [-11.47, 1.895, 13.268], [-8.723, 2.149, 13.562], [-19.017, 1.958, 13.445], [-3.566, 0.724, 13.522], [-13.898, 0.452, 13.511], [-0.454, 4.739, 13.788], [-10.881, 4.616, 13.835], [-5.639, 3.415, 13.859], [-16.038, 3.156, 13.82], [-2.878, 3.482, 14.323], [-13.33, 3.085, 14.294], [-8.124, 4.812, 14.315], [-18.396, 4.597, 14.183], [-3.341, 7.289, 16.409], [-1.87, 4.932, 16.382], [-0.56, 7.822, 16.063], [-6.063, 6.568, 16.008], [-4.562, 4.38, 16.395], [-8.802, 6.442, 16.388], [-7.254, 3.728, 16.497], [-11.482, 6.91, 15.933], [-9.98, 3.951, 16.43], [-14.173, 6.699, 16.328], [-12.705, 9.571, 16.464], [-16.877, 6.051, 15.99], [-15.45, 9.061, 16.467], [-19.685, 5.547, 16.335], [-18.309, 8.419, 16.307], [-2.5, 8.85, 18.779], [-1.116, 6.455, 18.761], [0.232, 3.987, 18.728], [-5.269, 8.407, 18.805], [-3.896, 5.955, 18.794], [-8.032, 8.094, 18.872], [-6.617, 5.616, 18.75], [-10.762, 7.916, 18.771], [-9.312, 5.332, 18.853], [-13.489, 7.738, 18.768], [-12.056, 5.248, 18.814], [-16.258, 7.308, 18.74], [-14.853, 4.889, 18.802], [-18.988, 6.877, 18.726], [-17.626, 4.454, 18.728], [-3.182, 7.535, 21.22], [-1.808, 5.059, 21.22], [-0.433, 7.889, 21.22], [-5.93, 7.182, 21.22], [-4.556, 4.705, 21.22], [-8.678, 6.828, 21.22], [-7.304, 4.352, 21.22], [-11.427, 6.474, 21.22], [-10.052, 3.998, 21.22], [-14.175, 6.12, 21.22], [-12.801, 8.95, 21.22], [-16.923, 5.767, 21.22], [-15.549, 8.597, 21.22], [-19.672, 5.413, 21.22], [-18.298, 8.243, 21.22], [-2.495, 8.95, 23.55], [-1.12, 6.474, 23.55], [0.254, 3.998, 23.55], [-5.243, 8.597, 23.55], [-3.869, 6.12, 23.55], [-7.991, 8.243, 23.55], [-6.617, 5.767, 23.55], [-10.74, 7.889, 23.55], [-9.366, 5.413, 23.55], [-13.488, 7.535, 23.55], [-12.114, 5.059, 23.55], [-16.236, 7.182, 23.55], [-14.862, 4.705, 23.55], [-18.985, 6.828, 23.55], [-17.61, 4.352, 23.55]]}, "structure_relaxed_by_DFT": {"cell_angstrom": [[0.0, 5.306, 0.0], [-20.613, 0.0, 0.0], [0.0, 0.0, 29.05]], "elements": ["Si", "Si", "Si", "Si", "Zr", "Zr", "Zr", "Zr", "Zr", "Zr", "Zr", "Zr", "Si", "Si", "Si", "Si", "Si", "Si", "Si", "Si", "Zr", "Zr", "Zr", "Zr", "Zr", "Zr", "Zr", "Zr", "Si", "Si", "Si", "Si", "Si", "Si", "Si", "Si", "Zr", "Zr", "Zr", "Zr", "Zr", "Zr", "Zr", "Zr", "Si", "Si", "Si", "Si", "Si", "Si", "Si", "Si", "Zr", "Zr", "Zr", "Zr", "Zr", "Zr", "Zr", "Zr", "Si", "Si", "Si", "Si", "Nb", "Nb", "Nb", "Nb", "Nb", "Nb", "Nb", "Nb", "Nb", "Nb", "Nb", "Nb", "Nb", "Nb", "Nb", "Nb", "Nb", "Nb", "Nb", "Nb", "Nb", "Nb", "Nb", "Nb", "Nb", "Nb", "Nb", "Nb", "Nb", "Nb", "Nb", "Nb", "Nb", "Nb", "Nb", "Nb", "Nb", "Nb", "Nb", "Nb", "Nb", "Nb", "Nb", "Nb", "Nb", "Nb", "Nb", "Nb", "Nb", "Nb", "Nb", "Nb", "Nb", "Nb", "Nb", "Nb", "Nb", "Nb", "Nb", "Nb"], "positions_angstrom": [[-3.272, 1.898, 5.5], [-13.578, 1.898, 5.5], [-8.425, 0.754, 5.5], [-18.731, 0.754, 5.5], [-0.593, 2.005, 5.85], [-10.899, 2.005, 5.85], [-5.746, 0.648, 5.85], [-16.052, 0.648, 5.85], [-2.663, 4.64, 6.326], [-12.97, 4.64, 6.326], [-7.816, 3.319, 6.326], [-18.122, 3.319, 6.326], [-5.083, 3.349, 6.205], [-15.389, 3.349, 6.205], [-10.236, 4.609, 6.206], [-20.542, 4.609, 6.206], [-6.059, 1.963, 8.141], [-16.365, 1.963, 8.141], [-0.906, 0.69, 8.142], [-11.212, 0.69, 8.142], [-3.336, 1.999, 8.307], [-13.642, 1.999, 8.307], [-8.488, 0.654, 8.307], [-18.795, 0.654, 8.307], [-5.422, 4.644, 8.825], [-15.728, 4.644, 8.825], [-0.268, 3.316, 8.825], [-10.575, 3.316, 8.825], [-7.848, 3.38, 8.988], [-18.154, 3.38, 8.988], [-2.694, 4.579, 8.988], [-13.001, 4.579, 8.988], [-8.792, 1.93, 10.735], [-19.108, 1.911, 10.698], [-3.634, 0.776, 10.721], [-13.959, 0.691, 10.729], [-6.07, 2.056, 10.892], [-16.397, 1.943, 10.872], [-0.929, 0.684, 10.88], [-11.232, 0.629, 10.871], [-8.16, 4.674, 11.444], [-18.471, 4.625, 11.388], [-2.99, 3.368, 11.448], [-13.319, 3.263, 11.42], [-0.269, 3.344, 11.522], [-10.585, 3.335, 11.517], [-5.418, 4.687, 11.539], [-15.745, 4.534, 11.522], [-6.379, 0.808, 13.312], [-16.696, 0.61, 13.276], [-1.208, 2.018, 13.364], [-11.564, 1.888, 13.251], [-8.817, 2.127, 13.53], [-19.1, 1.96, 13.439], [-3.645, 0.736, 13.488], [-13.988, 0.465, 13.496], [-0.53, 4.722, 13.776], [-10.978, 4.597, 13.806], [-5.73, 3.42, 13.84], [-16.121, 3.176, 13.809], [-2.967, 3.504, 14.292], [-13.425, 3.106, 14.268], [-8.231, 4.775, 14.269], [-18.477, 4.601, 14.172], [-3.401, 7.287, 16.369], [-1.927, 4.961, 16.34], [-0.62, 7.826, 16.069], [-6.121, 6.592, 16.007], [-4.598, 4.389, 16.377], [-8.839, 6.435, 16.362], [-7.277, 3.752, 16.46], [-11.55, 6.911, 15.902], [-10.007, 3.956, 16.362], [-14.244, 6.718, 16.31], [-12.728, 9.578, 16.427], [-16.94, 6.051, 15.985], [-15.469, 9.084, 16.415], [-19.737, 5.549, 16.307], [-18.346, 8.402, 16.287], [-2.518, 8.851, 18.756], [-1.144, 6.461, 18.708], [0.211, 4.0, 18.691], [-5.288, 8.421, 18.76], [-3.908, 5.959, 18.763], [-8.059, 8.095, 18.803], [-6.645, 5.622, 18.721], [-10.783, 7.929, 18.708], [-9.336, 5.33, 18.806], [-13.51, 7.754, 18.735], [-12.071, 5.272, 18.747], [-16.283, 7.301, 18.696], [-14.882, 4.869, 18.747], [-19.032, 6.876, 18.708], [-17.674, 4.443, 18.684], [-3.19, 7.535, 21.13], [-1.816, 5.059, 21.13], [-0.442, 7.889, 21.13], [-5.938, 7.181, 21.13], [-4.564, 4.705, 21.13], [-8.687, 6.828, 21.13], [-7.312, 4.352, 21.13], [-11.435, 6.474, 21.13], [-10.061, 3.998, 21.13], [-14.183, 6.12, 21.13], [-12.809, 8.95, 21.13], [-16.932, 5.766, 21.13], [-15.557, 8.596, 21.13], [-19.68, 5.413, 21.13], [-18.306, 8.243, 21.13], [-2.503, 8.95, 23.461], [-1.129, 6.474, 23.461], [0.246, 3.998, 23.461], [-5.251, 8.596, 23.461], [-3.877, 6.12, 23.461], [-8.0, 8.243, 23.461], [-6.625, 5.766, 23.461], [-10.748, 7.889, 23.461], [-9.374, 5.413, 23.461], [-13.496, 7.535, 23.461], [-12.122, 5.059, 23.461], [-16.245, 7.181, 23.461], [-14.87, 4.705, 23.461], [-18.993, 6.828, 23.461], [-17.619, 4.352, 23.461]]}, "notes_on_the_results": {"warnings": ["By PET-MAD's energies of known phases, these two would react, by 0.10 eV an atom. This is their contact before any new phase has grown."]}, "run_times": ["search of a film's placings with PET-MAD (124 atoms): 94 s on 16 vCPUs (AMD EPYC).", "r²SCAN+rVV10 relaxation of a slab, 5 runs (60 to 124 atoms): 45 to 569 s each on 16 vCPUs (AMD EPYC, Intel Xeon)."]}